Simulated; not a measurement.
{"formula": "BaSrTiSe4", "space_group": "P2_1/m", "property": "relaxed structure and formation energy", "method": {"name": "r²SCAN+rVV10", "program": "dft"}, "notes": ["A learned potential took the relaxation's first steps, and DFT finished it. No distortion of lower symmetry was looked for, except any that an order of spins or orbitals brings, so the crystal may be unstable against one.", "The hull is built from a list of measured and predicted phases of these elements, in the same method. Most of those were relaxed by a learned potential and then loosely by DFT, which in a few left the potential's cell as it was.", "In our tests the cohesive energies of 22 transition metals missed by 0.4 eV per atom on average, and a compound carries its elements' errors in proportion.", "A label such as Se1 counts that element's sites, in the structure's order.", "Our list of phases has no other structure of this formula, so none was compared.", "The gap in r²SCAN+rVV10 is typically 20 to 30% too narrow, by our tests."], "values": {"formation_energy_eV_per_atom": -1.928, "energy_above_hull_meV_per_atom": 19, "cohesive_energy_eV_per_atom": 4.77, "band_gap_eV": 2.04, "gap_is_direct": true, "least_direct_gap_eV": 2.04, "density_g_per_cm3": 4.67, "volume_Å3_per_atom": 29.89, "magnetic_order": "none", "dimensions_of_bonding": 3, "is_polar": false, "nearest_neighbours_Å": {"Ti–Se": 2.36, "Sr–Se": 3.15, "Ba–Se": 3.26}, "neighbours": {"Ba": "8 Se at 3.26 to 3.63 Å", "Sr": "8 Se (6 at 3.15 to 3.24 and 2 at 3.70 Å) [1 more Se at 4.20 Å]", "Ti": "4 Se (1 at 2.36, 2 at 2.37 and 1 at 2.38 Å) [TiSe₄ tetrahedron, angles 99 to 115°]", "Se1": "1 Ti at 2.36 Å, 3 Sr (1 at 3.18 and 2 at 3.70 Å) and 1 Ba at 3.27 Å", "Se2": "1 Ti at 2.38 Å, 1 Sr at 3.15 Å and 3 Ba (1 at 3.26 and 2 at 3.63 Å)", "Se3": "1 Ti at 2.37 Å, 2 Sr at 3.16 and 3.24 Å and 2 Ba at 3.36 and 3.39 Å"}, "shortest_distances_of_other_pairs_Å": {"Sr–Ti": 3.73}, "lowest_mixture_of_other_formulas": [{"formula": "Ba2TiSe4", "space_group": "P2_1/m", "share_of_atoms": 0.5, "formation_energy_eV_per_atom": -1.971, "structure_is_from": "Alexandria"}, {"formula": "SrSe", "space_group": "Fm-3m", "share_of_atoms": 0.286, "formation_energy_eV_per_atom": -2.388, "structure_is_from": "the Materials Project"}, {"formula": "TiSe2", "space_group": "P-3m1", "share_of_atoms": 0.214, "formation_energy_eV_per_atom": -1.304, "structure_is_from": "the Materials Project"}], "energy_above_that_mixture_meV_per_atom": 19}, "structure": {"cell": {"a": 7.053, "b": 6.983, "c": 8.948, "beta": 108.31}, "sites": [["Ba", "2e", 0.2284, 0.25, 0.4305], ["Sr", "2e", 0.277, 0.25, 0.9502], ["Ti", "2e", 0.7198, 0.25, 0.8067], ["Se", "2e", 0.903, 0.25, 0.0767], ["Se", "2e", 0.9172, 0.25, 0.6339], ["Se", "4f", 0.4911, 0.5086, 0.7485]], "relaxed_in": "r²SCAN+rVV10", "before_relaxation": {"source": "a calculated one from the Alexandria database", "space_group": "P2_1/m", "cell": {"a": 7.158, "b": 7.089, "c": 9.034, "beta": 108.12}, "sites": [["Ba", "2e", 0.2308, 0.25, 0.431], ["Sr", "2e", 0.2772, 0.25, 0.9504], ["Ti", "2e", 0.7227, 0.25, 0.8079], ["Se", "2e", 0.9055, 0.25, 0.0759], ["Se", "2e", 0.9204, 0.25, 0.6366], ["Se", "4f", 0.4954, 0.5075, 0.7505]]}}, "notes_on_the_results": {"notes": ["Through its 8 Se, Ba shares faces with 2 Sr, edges with 4 Ba, 2 Sr and 3 Ti, and corners with 2 Ba, 4 Sr and 2 Ti. Through its 8 Se, Sr shares faces with 2 Ba, edges with 2 Ba, 4 Sr and 4 Ti, and corners with 4 Ba and 2 Sr. Through its 4 Se, Ti shares edges with 3 Ba and 4 Sr, and corners with 2 Ba.", "The formation energy is relative to bcc Ba, fcc Sr (ferromagnetic in r²SCAN+rVV10, unlike the real metal; the moments lower that metal by about 8 meV per Sr atom), ω-Ti (lower in r²SCAN+rVV10 than its usual form) and trigonal Se.", "No moments survive from a start with parallel spins.", "The band gap is direct, at a point near k = (0.27, 0, 0.02). Here k is in the reciprocal axes of the conventional cell."], "on_the_method": {"known_error": "On compounds with a large volume per atom in our tests, it missed measured formation enthalpies by 0.06 eV per atom and volumes by 1.7% on average. Its competing phases and elements may have used any of our builds. Put on one zero, their energies agreed within 0.13 meV per atom in nine of ten, but about one magnetic run in fifty ended in another state."}}, "run_times": {"relaxation_and_ground_state": ["The learned potential PET-MAD, first guess at the structure, which DFT may not use (14 atoms): 15 s on 4 vCPUs (AMD EPYC).", "r²SCAN+rVV10 single point (14 atoms, 24 k-points, spin-polarised): 27 s on 4 vCPUs (AMD EPYC).", "r²SCAN+rVV10 single point (14 atoms, 96 k-points): 12 s on 16 vCPUs (AMD EPYC).", "r²SCAN+rVV10 relaxation (14 atoms, 24 k-points, 7 steps): 14 s on 16 vCPUs (AMD EPYC).", "r²SCAN+rVV10 single point with band energies, 2 runs (14 atoms, 24 k-points): 10 s (bands at 33 k-points) and 14 s (bands at 76 k-points) on 16 vCPUs (AMD EPYC).", "r²SCAN+rVV10 single point with band energies (14 atoms, 24 k-points, bands at 13 k-points): 22 s on 4 vCPUs (AMD EPYC).", "Together these used 18 vCPU-minutes."]}}